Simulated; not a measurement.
{"formula": "BaSrNi4Ge2", "space_group": "P-6m2", "property": "electric field gradients and quadrupole couplings", "method": {"name": "r²SCAN", "program": "our DFT code", "known_error": "In our tests on 74 crystals, 83 quadrupole couplings of various elements lay typically 10% from the measured ones, and within 25% four times in five, though small ones can be far off."}, "notes": ["The gradients are for atoms at rest. Vzz is the tensor's principal value of largest size. A coupling is the size of eQVzz/h, for the isotope's tabulated quadrupole moment Q (Stone, IAEA, INDC(NDS)-0833, 2021). A site's number counts its element's sites in the structure's order."], "caution": "Some of these results are doubtful; see the notes after them.", "values": {"sites": {"Ba": {"Vzz_1e21_V_per_m2": -22.3, "asymmetry": 0.0, "Vzz_axis": "along c (towards a neighbouring Ni)", "isotope": "137Ba", "quadrupole_coupling_size_MHz": 127, "highest_NQR_line_MHz": 63.6}, "Sr": {"Vzz_1e21_V_per_m2": -9.0, "asymmetry": 0.0, "isotope": "87Sr", "quadrupole_coupling_size_MHz": 66.4, "highest_NQR_line_MHz": 11.1}, "Ni1": {"Vzz_1e21_V_per_m2": 3.73, "asymmetry": 0.0, "isotope": "61Ni", "quadrupole_coupling_size_MHz": 14.6, "highest_NQR_line_MHz": 7.3}, "Ni2": {"Vzz_1e21_V_per_m2": 4.08, "asymmetry": 0.0, "isotope": "61Ni", "quadrupole_coupling_size_MHz": 16.0, "highest_NQR_line_MHz": 8.0}, "Ge": {"Vzz_1e21_V_per_m2": 12.5, "asymmetry": 0.0, "isotope": "73Ge", "quadrupole_coupling_size_MHz": 59.2, "highest_NQR_line_MHz": 9.87}}}, "structure": {"cell": {"a": 4.112, "c": 10.798}, "sites": [["Ba", "1a", 0, 0, 0], ["Sr", "1d", "1/3", "2/3", 0.5], ["Ni", "2g", 0, 0, 0.2881], ["Ni", "2h", "1/3", "2/3", 0.2267], ["Ge", "2i", "2/3", "1/3", 0.2587]], "relaxed_in": "r²SCAN", "starting_structure": "a calculated one from the Open Quantum Materials Database"}, "ground_state": {"method": "r²SCAN", "program": "our DFT code", "energy_above_hull_meV_per_atom": 21, "magnetic_order": "none"}, "notes_on_the_results": {"notes": ["The gradient at Ni1 and Ni2 is less sure than the known error says. In our repeats of gradients over 0.3 × 10²¹ V/m² that passed our other checks, our DFT code's and VASP's sizes differed by over a quarter at 17 of 48 sites of Ni and 12 of 44 of Ir, against 4% of all others.", "At Sr, Ni1, Ni2 and Ge, a coarser mesh of k-points may change the gradient by up to a quarter, or by 0.04 × 10²¹ V/m² where it is small."]}, "run_times": {"this_property": ["Our DFT code, r²SCAN single point with electric field gradients (8 atoms, 3,200 k-points): 24 s on 16 vCPUs (AMD EPYC).", "Our DFT code, r²SCAN single point with electric field gradients (8 atoms, 1,536 k-points): 45 s on 4 vCPUs (AMD EPYC).", "Together these used 9.4 vCPU-minutes."]}}